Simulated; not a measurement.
{"series": "Capture at the levels of F_O–v_O in Hf₀.₅Zr₀.₅O₂ in hafnia's polar orthorhombic form, with Hf and Zr in alternate (001) planes", "what_changes": "the charge", "about": "These values are gathered from the members' own records, and the series may have further members that aren't given here. A pair of members is compared in the methods that have both. The methods disagree on it if two put it in opposite orders, each by more than any stated margin, and it's otherwise too close to tell if one is within that margin. Signs are counted likewise. A percentage is null where the mean size is within the margin. Agreement between methods doesn't show that they're right.", "quantities": [{"quantity": "the level above the valence band, in eV", "methods_and_checks": ["DFT, in supercells of 120 to 224 sites, with the screened hybrid HSE06, r²SCAN with 1/ε∞ of exact exchange (DD-r²SCAN), the middle-range hybrid HISS and plain r²SCAN. Each has its own band edges and its own curves, along the line between the two charges' minima. A small v is a vacancy. HSE06's levels passed their lab check, missing 55 measured ones, mostly in Si, Ge and GaN, by 0.13 eV on average (10% of the gap), while HISS's and r²SCAN's failed it. HSE06's differences within a host missed by 0.14 eV, nearly their own mean size, its only three in oxides were about 0.4 eV too shallow, and no gate oxide or silicon nitride was checked."], "members": [{"member": "(+3/+2)", "note": "It lies on site 1 of O's 4 kinds (1 Hf and 2 Zr at a mean 2.11 Å in the crystal) and site 2 of O's 4 kinds (2 Hf and 1 Zr at a mean 2.11 Å in the crystal). Its own record has further notes.", "HSE06": 3.69, "DD-r²SCAN": 4.03, "HISS": 4.31, "r²SCAN": 2.88}, {"member": "(+2/+1)", "note": "It lies on site 2 of O's 4 kinds (2 Hf and 1 Zr at a mean 2.11 Å in the crystal) and site 4 of O's 4 kinds (2 Hf and 2 Zr at a mean 2.19 Å in the crystal). Its own record has further notes.", "HSE06": 3.66, "DD-r²SCAN": 4.08, "HISS": 4.31, "r²SCAN": 2.9}, {"member": "(+1/0)", "note": "It lies on site 2 of O's 4 kinds (2 Hf and 1 Zr at a mean 2.11 Å in the crystal) and site 4 of O's 4 kinds (2 Hf and 2 Zr at a mean 2.19 Å in the crystal).", "HSE06": 4.94, "DD-r²SCAN": 5.33, "HISS": 5.67, "r²SCAN": 4.08}, {"member": "(0/-1)", "note": "It lies on site 1 of O's 4 kinds (1 Hf and 2 Zr at a mean 2.11 Å in the crystal) and site 3 of O's 4 kinds (2 Hf and 2 Zr at a mean 2.19 Å in the crystal). -1 is never the stable charge.", "HSE06": 5.09, "DD-r²SCAN": 5.53, "HISS": 5.83, "r²SCAN": 4.28}, {"member": "(-2/-3)", "note": "It lies on site 1 of O's 4 kinds (1 Hf and 2 Zr at a mean 2.11 Å in the crystal) and site 2 of O's 4 kinds (2 Hf and 1 Zr at a mean 2.11 Å in the crystal).", "HSE06": 5.1, "DD-r²SCAN": 5.56, "HISS": 5.87, "r²SCAN": 4.3}], "agreement": {"margin": 0.03, "all methods": {"on_each_member's_sign": {"agree": 5, "disagree": 0}, "on_each_pair's_order": {"agree": 8, "disagree": 0}}, "DD-r²SCAN against HSE06": {"on_each_member's_sign": {"agree": 5, "disagree": 0}, "on_each_pair's_order": {"agree": 8, "disagree": 0}, "mean_difference": 0.41, "mean_absolute_difference_as_percent_of_the_mean_size": 9.1, "mean_absolute_difference_in_changes_between_members_as_percent_of_their_mean_size": 6.8}, "HISS against HSE06": {"on_each_member's_sign": {"agree": 5, "disagree": 0}, "on_each_pair's_order": {"agree": 8, "disagree": 0}, "mean_difference": 0.702, "mean_absolute_difference_as_percent_of_the_mean_size": 15.6, "mean_absolute_difference_in_changes_between_members_as_percent_of_their_mean_size": 9.1}, "r²SCAN against HSE06": {"on_each_member's_sign": {"agree": 5, "disagree": 0}, "on_each_pair's_order": {"agree": 8, "disagree": 0}, "mean_difference": -0.808, "mean_absolute_difference_as_percent_of_the_mean_size": 18.0, "mean_absolute_difference_in_changes_between_members_as_percent_of_their_mean_size": 4.9}}}, {"quantity": "the mean of the two charges' relaxation energies, in eV", "methods_and_checks": ["DFT, in supercells of 120 to 224 sites, with the screened hybrid HSE06, r²SCAN with 1/ε∞ of exact exchange (DD-r²SCAN), the middle-range hybrid HISS and plain r²SCAN. Each has its own band edges and its own curves, along the line between the two charges' minima. A small v is a vacancy. These missed their lab check: 20 in HSE06, mostly in GaN, were too large by 0.17 eV on average (53% of their mean), as an offset and not a factor, though changes within a host were good to 28%."], "members": [{"member": "(+3/+2)", "note": "It lies on site 1 of O's 4 kinds (1 Hf and 2 Zr at a mean 2.11 Å in the crystal) and site 2 of O's 4 kinds (2 Hf and 1 Zr at a mean 2.11 Å in the crystal). Its own record has further notes.", "HSE06": 1.19, "DD-r²SCAN": 1.24, "HISS": 1.3, "r²SCAN": 1.11}, {"member": "(+2/+1)", "note": "It lies on site 2 of O's 4 kinds (2 Hf and 1 Zr at a mean 2.11 Å in the crystal) and site 4 of O's 4 kinds (2 Hf and 2 Zr at a mean 2.19 Å in the crystal). Its own record has further notes.", "HSE06": 0.98, "HISS": 1.05, "r²SCAN": 0.9}, {"member": "(+1/0)", "note": "It lies on site 2 of O's 4 kinds (2 Hf and 1 Zr at a mean 2.11 Å in the crystal) and site 4 of O's 4 kinds (2 Hf and 2 Zr at a mean 2.19 Å in the crystal). r²SCAN's rests on an extended curve.", "HSE06": 0.72, "DD-r²SCAN": 0.76, "HISS": 0.79, "r²SCAN": 0.64}, {"member": "(0/-1)", "note": "It lies on site 1 of O's 4 kinds (1 Hf and 2 Zr at a mean 2.11 Å in the crystal) and site 3 of O's 4 kinds (2 Hf and 2 Zr at a mean 2.19 Å in the crystal). -1 is never the stable charge. r²SCAN's rests on an extended curve.", "HSE06": 0.74, "DD-r²SCAN": 0.76, "r²SCAN": 0.63}, {"member": "(-2/-3)", "note": "It lies on site 1 of O's 4 kinds (1 Hf and 2 Zr at a mean 2.11 Å in the crystal) and site 2 of O's 4 kinds (2 Hf and 1 Zr at a mean 2.11 Å in the crystal).", "HSE06": 0.77, "HISS": 0.86, "r²SCAN": 0.68}]}, {"quantity": "the classical barrier to capturing an electron, in eV, where the level is in the gap and the curves give one under 2.5", "methods_and_checks": ["DFT, in supercells of 120 to 224 sites, with the screened hybrid HSE06, r²SCAN with 1/ε∞ of exact exchange (DD-r²SCAN), the middle-range hybrid HISS and plain r²SCAN. Each has its own band edges and its own curves, along the line between the two charges' minima. A small v is a vacancy. These missed their lab check: half of 16 in HSE06 were 0.12 to 2.3 eV where the measured activation energy is under 0.09, so a high one doesn't show that the real capture is slow."], "members": [{"member": "(+3/+2)", "note": "It lies on site 1 of O's 4 kinds (1 Hf and 2 Zr at a mean 2.11 Å in the crystal) and site 2 of O's 4 kinds (2 Hf and 1 Zr at a mean 2.11 Å in the crystal). Its own record has further notes. HSE06's, DD-r²SCAN's, HISS's and r²SCAN's rest on an extended curve.", "r²SCAN": 0.07}, {"member": "(+2/+1)", "note": "It lies on site 2 of O's 4 kinds (2 Hf and 1 Zr at a mean 2.11 Å in the crystal) and site 4 of O's 4 kinds (2 Hf and 2 Zr at a mean 2.19 Å in the crystal). Its own record has further notes."}, {"member": "(+1/0)", "note": "It lies on site 2 of O's 4 kinds (2 Hf and 1 Zr at a mean 2.11 Å in the crystal) and site 4 of O's 4 kinds (2 Hf and 2 Zr at a mean 2.19 Å in the crystal). DD-r²SCAN's, HISS's and r²SCAN's rest on an extended curve.", "HSE06": 0.0, "DD-r²SCAN": 0.04, "HISS": 0.0, "r²SCAN": 0.02}, {"member": "(0/-1)", "note": "It lies on site 1 of O's 4 kinds (1 Hf and 2 Zr at a mean 2.11 Å in the crystal) and site 3 of O's 4 kinds (2 Hf and 2 Zr at a mean 2.19 Å in the crystal). -1 is never the stable charge. DD-r²SCAN's rests on an extended curve.", "HSE06": 0.01, "DD-r²SCAN": 0.0, "HISS": 0.0, "r²SCAN": 0.08}, {"member": "(-2/-3)", "note": "It lies on site 1 of O's 4 kinds (1 Hf and 2 Zr at a mean 2.11 Å in the crystal) and site 2 of O's 4 kinds (2 Hf and 1 Zr at a mean 2.11 Å in the crystal).", "HSE06": 0.02, "DD-r²SCAN": 0.0, "HISS": 0.02}]}, {"quantity": "the classical barrier to capturing a hole, in eV, where the level is in the gap and the curves give one under 2.5", "methods_and_checks": ["DFT, in supercells of 120 to 224 sites, with the screened hybrid HSE06, r²SCAN with 1/ε∞ of exact exchange (DD-r²SCAN), the middle-range hybrid HISS and plain r²SCAN. Each has its own band edges and its own curves, along the line between the two charges' minima. A small v is a vacancy. These missed their lab check: half of 16 in HSE06 were 0.12 to 2.3 eV where the measured activation energy is under 0.09, so a high one doesn't show that the real capture is slow."], "members": [{"member": "(+3/+2)", "note": "It lies on site 1 of O's 4 kinds (1 Hf and 2 Zr at a mean 2.11 Å in the crystal) and site 2 of O's 4 kinds (2 Hf and 1 Zr at a mean 2.11 Å in the crystal). Its own record has further notes."}, {"member": "(+2/+1)", "note": "It lies on site 2 of O's 4 kinds (2 Hf and 1 Zr at a mean 2.11 Å in the crystal) and site 4 of O's 4 kinds (2 Hf and 2 Zr at a mean 2.19 Å in the crystal). Its own record has further notes."}, {"member": "(+1/0)", "note": "It lies on site 2 of O's 4 kinds (2 Hf and 1 Zr at a mean 2.11 Å in the crystal) and site 4 of O's 4 kinds (2 Hf and 2 Zr at a mean 2.19 Å in the crystal). HSE06's is over 2.5."}, {"member": "(0/-1)", "note": "It lies on site 1 of O's 4 kinds (1 Hf and 2 Zr at a mean 2.11 Å in the crystal) and site 3 of O's 4 kinds (2 Hf and 2 Zr at a mean 2.19 Å in the crystal). -1 is never the stable charge. HSE06's is over 2.5."}, {"member": "(-2/-3)", "note": "It lies on site 1 of O's 4 kinds (1 Hf and 2 Zr at a mean 2.11 Å in the crystal) and site 2 of O's 4 kinds (2 Hf and 1 Zr at a mean 2.11 Å in the crystal). HSE06's is over 2.5."}]}]}